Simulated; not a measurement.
{"formula": "Pd2Cu5Au2", "space_group": "C2/m", "property": "electric field gradients and quadrupole couplings", "method": {"name": "r²SCAN", "program": "our DFT code", "known_error": "These runs use's own PAW data, which differ from the ground state's."}, "notes": ["The gradients are for atoms at rest. Vzz is the tensor's principal value of largest size. A coupling is the size of eQVzz/h, for the isotope's tabulated quadrupole moment Q (Stone, IAEA, INDC(NDS)-0833, 2021). A site's number counts its element's sites in the structure's order.", "Spin–orbit coupling is left out, which can move the gradients at and beside Au. In our tests it moved some heavy elements' by next to nothing, and Bi's in Bi₂Se₃ by over half."], "caution": "Some of these results are doubtful; see the notes after them.", "structure": {"cell": {"a": 10.776, "b": 2.814, "c": 8.399, "beta": 105.53}, "sites": [["Pd", "4i", 0.3207, 0, 0.7795], ["Cu", "2a", 0, 0, 0], ["Cu", "4i", 0.3309, 0, 0.4558], ["Cu", "4i", 0.333, 0, 0.0934], ["Au", "4i", 0.0108, 0, 0.6762]], "relaxed_in": "r²SCAN", "starting_structure": "a calculated one from the Alexandria database"}, "values": {"sites": {"Pd": {"Vzz_1e21_V_per_m2": -2.42, "asymmetry": 0.8, "isotope": "105Pd", "quadrupole_coupling_size_MHz": 38.6, "highest_NQR_line_MHz": 10.5}, "Cu1": {"Vzz_1e21_V_per_m2": -1.69, "asymmetry": 0.25, "isotope": "63Cu", "quadrupole_coupling_size_MHz": 8.98, "highest_NQR_line_MHz": 4.54}, "Cu2": {"Vzz_1e21_V_per_m2": -0.89, "asymmetry": 0.41, "isotope": "63Cu", "quadrupole_coupling_size_MHz": 4.74, "highest_NQR_line_MHz": 2.43}, "Cu3": {"Vzz_1e21_V_per_m2": -0.79, "asymmetry": 0.58, "isotope": "63Cu", "quadrupole_coupling_size_MHz": 4.21, "highest_NQR_line_MHz": 2.22}, "Au": {"Vzz_1e21_V_per_m2": 4.33, "asymmetry": 0.88, "Vzz_axis": "at 34° to its shortest bond (to Cu)", "isotope": "197Au", "quadrupole_coupling_size_MHz": 57.3, "highest_NQR_line_MHz": 32.2}}}, "ground_state": {"method": "r²SCAN", "program": "our DFT code", "energy_above_hull_meV_per_atom": 48, "magnetic_order": "none"}, "notes_on_the_results": {"notes": ["At Au, a coarser mesh of k-points changes the gradient by 7%.", "By Löwdin's projections in our DFT code, Au's d orbitals hold 9.75 electrons, and dxy + dx²−y² − (dxz + dyz)/2 − dz² is 0.00, with z along the axis of Vzz. These counts move charge from anions to cations, so they compare only between sites with like neighbours, and to about 0.03 electron. A positive imbalance makes Vzz more positive, but uneven p orbitals, which aren't counted, often outweigh it.", "The gradient at Pd is what is left of large parts that cancel. In our repeats of gradients over 0.3 × 10²¹ V/m² that passed our other checks, our DFT code's and VASP's sizes differed by over a quarter at 3 of 36 sites of Pd.", "The gradient at Au is less sure than the known error says. Those of linear gold(I) were 11 to 38% too small, and those of square-planar gold(III) up to 1.9 mm/s off, most of all where the measured one is near zero.", "At Pd, Cu1, Cu2 and Cu3, a coarser mesh of k-points may change the gradient by up to a quarter, or by 0.04 × 10²¹ V/m² where it is small.", "Where the asymmetry is near 1, Vzz's sign and axis say little."]}, "run_times": {"this_property": ["Our DFT code, r²SCAN single point with electric field gradients (9 atoms, 3,200 k-points): 38 s on 16 vCPUs (Intel Xeon).", "Our DFT code, r²SCAN single point with electric field gradients on a coarser k-mesh as a check (9 atoms, 1,620 k-points): 33 s on 16 vCPUs (Intel Xeon).", "Our DFT code, r²SCAN single point (9 atoms, 800 k-points): 34 s on 16 vCPUs (Intel Xeon).", "Together these used 28 vCPU-minutes."]}}